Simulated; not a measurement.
{"formula": "Fe5Pd6Pt", "space_group": "Immm", "property": "magnetic ground state among collinear orders", "method": {"name": "r²SCAN", "program": "dft", "known_error": "On metals of V to Ni other than oxides and halides in our tests, it told rightly whether a magnet has a net moment or is an antiferromagnet in 82 of 96, made strong magnets' net moments 14% too large on average, and gave moments to 13 of 22 that have no magnetic order. Its competing phases and elements may have used any of our builds. Put on one zero, their energies agreed within 0.13 meV per atom in nine of ten, but about one magnetic run in fifty ended in another state."}, "notes": ["The moments are spins alone, and a site's is that within a sphere whose radius is about 0.4 of its atom's shortest bond.", "A label such as Fe1 counts that element's sites, in the structure's order.", "The values with spin–orbit coupling rest on a further run, with no atom moved and the spins started along c. All the others leave it out.", "Moments that are too large can reverse the polarisation's sign, as they do in iron.", "r²SCAN puts the magnetic metals Cr, Fe and Co too low in energy beside many of their compounds, so one that has been made can seem unstable, most of all where that element is among its competing phases.", "In our tests r²SCAN made most magnetic metals' net moments too large, a few by over half. A weak moment can be several times too large, and even a large one may not be real."], "caution": "Some of these results are doubtful; see the notes after them.", "values": {"magnetic_order": "ferromagnetic", "kind_of_order_is_decided_in_this_method": true, "net_moment_μB_per_formula_unit": 18.52, "magnetisation_T": 1.29, "site_moments_μB": {"Fe1": 3.32, "Fe2": 3.38, "Fe3": 3.28, "Pd1": 0.38, "Pd2": 0.36, "Pt": 0.37}, "spin_polarisation_at_fermi_level_percent": -52, "with_spin_orbit": {"sizes_of_spin_moments_μB": {"Fe": 3.33, "Pd": 0.37, "Pt": 0.37}, "net_spin_moment_μB_per_formula_unit": 18.51}, "without_it_on_the_same_k_points": {"sizes_of_spin_moments_μB": {"Fe": 3.33, "Pd": 0.37, "Pt": 0.38}, "net_spin_moment_μB_per_formula_unit": 18.56}, "list_of_orders": [{"order": "parallel spins", "energy_meV_per_magnetic_atom": 0}, {"order": "spins opposed in none of the Fe2–Fe3 pairs at 2.69 Å, none of the Fe1–Fe3 pairs at 2.75 Å and half of the Fe2–Fe3 pairs at 3.80 Å", "energy_meV_per_magnetic_atom": 42}, {"order": "spins opposed in 1/4 of the Fe2–Fe3 pairs at 2.69 Å, 1/4 of the Fe1–Fe3 pairs at 2.75 Å and none of the Fe2–Fe3 pairs at 3.80 Å", "energy_meV_per_magnetic_atom": 77}, {"order": "spins opposed in all of the Fe2–Fe3 pairs at 2.69 Å, all of the Fe1–Fe3 pairs at 2.75 Å and all of the Fe2–Fe3 pairs at 3.80 Å", "energy_meV_per_magnetic_atom": 145}]}, "structure": {"cell": {"a": 3.826, "b": 7.603, "c": 11.532}, "sites": [["Fe", "2a", 0, 0, 0], ["Fe", "4i", 0, 0, 0.335], ["Fe", "4j", 0.5, 0, 0.1711], ["Pd", "4h", 0, 0.2644, 0.5], ["Pd", "8l", 0, 0.2438, 0.1676], ["Pt", "2d", 0.5, 0, 0.5]], "relaxed_in": "r²SCAN", "starting_structure": "a calculated one from the Alexandria database"}, "ground_state": {"method": "r²SCAN", "program": "dft", "energy_above_hull_meV_per_atom": 32}, "notes_on_the_results": {"notes": ["By their coarse meshes of k-points, the list's energies can be several meV off.", "The polarisation is averaged over about 0.1 eV, and is negative since it favours the minority spin.", "This is the lowest state found from 25 collinear starts. The list's distances and energies, per Fe, are from rougher runs with fewer k-points, on the structure relaxed from parallel spins. With the two compared states relaxed and with the full k-points, the best other state lies 43 meV per Fe higher. The list leaves out further states, from +77 up."]}}